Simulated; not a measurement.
{"series": "Permittivity and gap: perovskite BaTiO₃ with 2 Sr for Ba in 8 formula units, made neutral, with its cations in a quasi-random order, stress-free", "what_changes": "what makes it neutral", "about": "These values are gathered from the members' own records, and the series may have further members that aren't given here. A pair of members is compared in the methods that have both. The methods disagree on it if two put it in opposite orders, each by more than any stated margin, and it's otherwise too close to tell if one is within that margin. Signs are counted likewise. A percentage is null where the mean size is within the margin. Agreement between methods doesn't show that they're right.", "quantities": [{"quantity": "1000 over the mean static permittivity", "methods_and_checks": ["DFT in VASP at 0 K, in small ordered cells, from structures that the learned potential PET-MAD proposed. Each functional has its own relaxations. A ferroelectric cell's permittivity is that of one frozen domain. So a dopant or strain that makes it more polar can lower it here, and yet raise it at room temperature, by bringing the Curie point nearer. No such permittivity has a check against measurements. Of the checks against measurements that bear on such cells, r²SCAN+rVV10 passed 2 and missed 3, as the members' records say. It missed the check of changes with doping and alloying. A doped cell is one arrangement in one shape of cell, either of which can decide the sign of a change."], "members": [{"member": "2 Hf for Ti", "note": "As the cell repeats, its added Sr and Hf atoms form endless rows of sites under 4 Å apart. By formal charges, its ions' shifts give a polarisation in µC/cm² of 20.2 in r²SCAN+rVV10, 21.7 in PBEsol and 19.2 in the LDA. Its own record lists a doubt.", "r²SCAN+rVV10": 22.9, "PBEsol": 20.5, "LDA": 16.5}, {"member": "2 Zr for Ti", "note": "As the cell repeats, its added Sr and Zr atoms form endless rows of sites under 4 Å apart. By formal charges, its ions' shifts give a polarisation in µC/cm² of 21.7 in r²SCAN+rVV10, 23.2 in PBEsol and 20.6 in the LDA. Its own record lists a doubt.", "r²SCAN+rVV10": 22.4, "PBEsol": 19.8, "LDA": 16.5}], "agreement": {"margin": 0.4, "all methods": {"on_each_member's_sign": {"agree": 2, "disagree": 0}, "on_each_pair's_order": {"agree": 0, "disagree": 0, "too_close_to_tell": 1}}, "PBEsol against r²SCAN+rVV10": {"on_each_member's_sign": {"agree": 2, "disagree": 0}, "on_each_pair's_order": {"agree": 1, "disagree": 0}, "mean_difference": -2.5, "mean_absolute_difference_as_percent_of_the_mean_size": 11.0, "mean_absolute_difference_in_changes_between_members_as_percent_of_their_mean_size": 40.0}, "LDA against r²SCAN+rVV10": {"on_each_member's_sign": {"agree": 2, "disagree": 0}, "on_each_pair's_order": {"agree": 0, "disagree": 0, "too_close_to_tell": 1}, "mean_difference": -6.15, "mean_absolute_difference_as_percent_of_the_mean_size": 27.2, "mean_absolute_difference_in_changes_between_members_as_percent_of_their_mean_size": 100.0}}}, {"quantity": "the permittivity between fields of ±1 MV/cm along the most polarisable axis", "methods_and_checks": ["DFT in VASP at 0 K, in small ordered cells, from structures that the learned potential PET-MAD proposed. Each functional has its own relaxations. Of the checks against measurements that bear on such cells, r²SCAN+rVV10 passed none and missed 1, as the members' records say. A doped cell is one arrangement in one shape of cell, either of which can decide the sign of a change."], "members": [{"member": "2 Hf for Ti", "note": "As the cell repeats, its added Sr and Hf atoms form endless rows of sites under 4 Å apart. The field switches it in the LDA. Its own record lists a doubt.", "r²SCAN+rVV10": 55.1, "PBEsol": 65.5, "LDA": 172.0}, {"member": "2 Zr for Ti", "note": "As the cell repeats, its added Sr and Zr atoms form endless rows of sites under 4 Å apart. The field switches it in the LDA. Its own record lists a doubt.", "r²SCAN+rVV10": 54.6, "PBEsol": 64.3, "LDA": 181.0}], "agreement": {"margin": 1.7, "all methods": {"on_each_member's_sign": {"agree": 2, "disagree": 0}, "on_each_pair's_order": {"agree": 0, "disagree": 0, "too_close_to_tell": 1}}, "PBEsol against r²SCAN+rVV10": {"on_each_member's_sign": {"agree": 2, "disagree": 0}, "on_each_pair's_order": {"agree": 0, "disagree": 0, "too_close_to_tell": 1}, "mean_difference": 10.0, "mean_absolute_difference_as_percent_of_the_mean_size": 18.3, "mean_absolute_difference_in_changes_between_members_as_percent_of_their_mean_size": null}, "LDA against r²SCAN+rVV10": {"on_each_member's_sign": {"agree": 2, "disagree": 0}, "on_each_pair's_order": {"agree": 0, "disagree": 0, "too_close_to_tell": 1}, "mean_difference": 122.0, "mean_absolute_difference_as_percent_of_the_mean_size": 221.8, "mean_absolute_difference_in_changes_between_members_as_percent_of_their_mean_size": null}}}, {"quantity": "the gap, in eV", "methods_and_checks": ["DFT in VASP at 0 K, in small ordered cells, from structures that the learned potential PET-MAD proposed. Each functional has its own relaxations, but for the hybrids and any G₀W₀, which are on the r²SCAN+rVV10 structures. Of the checks against measurements that bear on such cells, HSE06 passed 1 and missed none, as the members' records say. A doped cell is one arrangement in one shape of cell, either of which can decide the sign of a change."], "members": [{"member": "2 Hf for Ti", "note": "As the cell repeats, its added Sr and Hf atoms form endless rows of sites under 4 Å apart. Its own record lists a doubt.", "r²SCAN+rVV10": 2.84, "PBEsol": 2.42, "LDA": 2.33, "HSE06": 3.97, "dielectric-dependent hybrid": 4.1}, {"member": "2 Zr for Ti", "note": "As the cell repeats, its added Sr and Zr atoms form endless rows of sites under 4 Å apart. Its own record lists a doubt.", "r²SCAN+rVV10": 2.84, "PBEsol": 2.41, "LDA": 2.33, "HSE06": 3.96, "dielectric-dependent hybrid": 4.09}], "agreement": {"margin": 0.02, "all methods": {"on_each_member's_sign": {"agree": 2, "disagree": 0}, "on_each_pair's_order": {"agree": 0, "disagree": 0, "too_close_to_tell": 1}}, "PBEsol against r²SCAN+rVV10": {"on_each_member's_sign": {"agree": 2, "disagree": 0}, "on_each_pair's_order": {"agree": 0, "disagree": 0, "too_close_to_tell": 1}, "mean_difference": -0.425, "mean_absolute_difference_as_percent_of_the_mean_size": 15.0, "mean_absolute_difference_in_changes_between_members_as_percent_of_their_mean_size": null}, "LDA against r²SCAN+rVV10": {"on_each_member's_sign": {"agree": 2, "disagree": 0}, "on_each_pair's_order": {"agree": 0, "disagree": 0, "too_close_to_tell": 1}, "mean_difference": -0.51, "mean_absolute_difference_as_percent_of_the_mean_size": 18.0, "mean_absolute_difference_in_changes_between_members_as_percent_of_their_mean_size": null}, "HSE06 against r²SCAN+rVV10": {"on_each_member's_sign": {"agree": 2, "disagree": 0}, "on_each_pair's_order": {"agree": 0, "disagree": 0, "too_close_to_tell": 1}, "mean_difference": 1.13, "mean_absolute_difference_as_percent_of_the_mean_size": 39.6, "mean_absolute_difference_in_changes_between_members_as_percent_of_their_mean_size": null}, "dielectric-dependent hybrid against r²SCAN+rVV10": {"on_each_member's_sign": {"agree": 2, "disagree": 0}, "on_each_pair's_order": {"agree": 0, "disagree": 0, "too_close_to_tell": 1}, "mean_difference": 1.25, "mean_absolute_difference_as_percent_of_the_mean_size": 44.2, "mean_absolute_difference_in_changes_between_members_as_percent_of_their_mean_size": null}}}]}